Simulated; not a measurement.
{"formula": "Ca2Ir2InGe3", "space_group": "Cm", "property": "Mössbauer parameters", "of": {"nucleus": "193Ir"}, "method": {"name": "r²SCAN", "program": "dft", "known_error": "These runs use's own PAW data, which differ from the ground state's."}, "notes": ["Spin–orbit coupling is left out, which can move the gradients at and beside Ir and In. In our tests it moved some heavy elements' by next to nothing, and Bi's in Bi₂Se₃ by over half.", "Where the asymmetry is near 1, the signs and Vzz's axis say little.", "The line was fitted to shifts from −2.26 to +0.26 mm/s, so one outside that range may be further off."], "values": {"sites": {"Ir1": {"isomer_shift_mm_per_s": 0.29, "quadrupole_splitting_mm_per_s": -2.21, "Vzz_1e21_V_per_m2": -14.1, "asymmetry": 0.34, "Vzz_axis": "along b"}, "Ir2": {"isomer_shift_mm_per_s": 0.37, "quadrupole_splitting_mm_per_s": -1.24, "Vzz_1e21_V_per_m2": -7.04, "asymmetry": 0.96, "Vzz_axis": "along b"}}, "mean_isomer_shift_mm_per_s": 0.33}, "structure": {"cell": {"a": 10.656, "b": 4.165, "c": 7.106, "beta": 90.57}, "sites": [["Ca", "2a", 0, 0, 0], ["Ca", "2a", 0.1388, 0, 0.5314], ["Ir", "2a", 0.2744, 0, 0.0163], ["Ir", "2a", 0.8543, 0, 0.5462], ["In", "2a", 0.436, 0, 0.3187], ["Ge", "2a", 0.4106, 0, 0.7226], ["Ge", "2a", 0.7148, 0, 0.8351], ["Ge", "2a", 0.7305, 0, 0.2314]], "relaxed_in": "r²SCAN", "starting_structure": "a calculated one from the Open Quantum Materials Database"}, "ground_state": {"method": "r²SCAN", "program": "dft", "energy_above_hull_meV_per_atom": 73, "magnetic_order": "none"}, "notes_on_the_results": {"notes": ["The parameters are for atoms at rest. Velocities are for the γ ray of 73 keV. The splitting has the sign of eQVzz, for the ground level's tabulated quadrupole moment Q of +751 mb (Stone, IAEA, INDC(NDS)-0833, 2021). A site's number counts its element's sites in the structure's order.", "By Löwdin's projections in the DFT code, Ir1's d orbitals hold 8.13 electrons, and dxy + dx²−y² − (dxz + dyz)/2 − dz² is +0.04, with z along the axis of Vzz; Ir2's d orbitals hold 8.16 electrons, and dxy + dx²−y² − (dxz + dyz)/2 − dz² is −0.04, with z along the axis of Vzz. These counts move charge from anions to cations, so they compare only between sites with like neighbours, and to about 0.03 electron. A positive imbalance makes Vzz more positive, but uneven p orbitals, which aren't counted, often outweigh it.", "The isomer shift is against Ir metal, from the density at the nucleus by a straight line that is fitted to the measured shifts of 7 sites. So few sites make the known error itself unsure, and five of them are complex ions, which we calculated in salts of our own choice."]}, "run_times": {"this_property": ["r²SCAN single point with electric field gradients (8 atoms, 2,560 k-points): 1.7 min on 16 vCPUs (Intel Xeon).", "r²SCAN single point with electric field gradients on a coarser k-mesh as a check (8 atoms, 1,296 k-points): 64 s on 4 vCPUs (Intel Xeon).", "r²SCAN single point (8 atoms, 576 k-points): 22 s on 16 vCPUs (AMD EPYC).", "Together these used 38 vCPU-minutes."]}}